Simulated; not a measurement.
{"formula": "Zr2CuB2", "space_group": "Cmmm", "property": "relaxed structure and formation energy", "method": {"name": "r²SCAN", "program": "dft", "known_error": "On alloys and other crystals with few anions or none in our tests, it missed measured formation enthalpies by 0.05 eV per atom and volumes by 1.5% on average. Its competing phases and elements may have used any of our builds. Put on one zero, their energies agreed within 0.13 meV per atom in nine of ten, but about one magnetic run in fifty ended in another state."}, "notes": ["A learned potential took the relaxation's first steps, and DFT finished it. No distortion of lower symmetry was looked for, except any that an order of spins or orbitals brings, so the crystal may be unstable against one.", "The hull is built from a list of measured and predicted phases of these elements, in the same method. Most of those were relaxed by a learned potential and then loosely by DFT, which in a few left the potential's cell as it was.", "In our tests the cohesive energies of 22 transition metals missed by 0.4 eV per atom on average, and a compound carries its elements' errors in proportion.", "The states at the Fermi level are averaged over about 0.1 eV.", "The formation energy is relative to ω-Zr (lower in r²SCAN than its usual form), fcc Cu and α-rhombohedral B.", "Our list of phases has no other structure of this formula, so none was compared."], "values": {"formation_energy_eV_per_atom": -0.649, "energy_above_hull_meV_per_atom": 54, "cohesive_energy_eV_per_atom": 6.18, "band_gap_eV": 0.0, "states_at_fermi_level_per_eV_per_atom": 0.44, "unenhanced_sommerfeld_coefficient_mJ_per_K2_per_mol_of_atoms": 1.03, "density_g_per_cm3": 6.73, "volume_Å3_per_atom": 13.2, "magnetic_order": "none", "dimensions_of_bonding": 3, "is_polar": false, "nearest_neighbours_Å": {"B–B": 1.78, "Zr–B": 2.49, "Cu–B": 2.56}, "neighbours": {"Zr": "6 B (2 at 2.49 and 4 at 2.55 Å), 4 Cu at 2.86 Å and 7 Zr at 3.14 to 3.51 Å", "Cu": "2 B at 2.56 Å (180° apart), 8 Zr at 2.86 Å and 2 Cu at 3.16 Å", "B": "2 B at 1.78 Å (125° apart), 6 Zr (2 at 2.49 and 4 at 2.55 Å) and 1 Cu at 2.56 Å"}, "lowest_mixture_of_other_formulas": [{"formula": "ZrB2", "space_group": "P6/mmm", "share_of_atoms": 0.6, "formation_energy_eV_per_atom": -1.063, "structure_is_from": "the Materials Project"}, {"formula": "Zr7Cu10", "space_group": "Cmce", "share_of_atoms": 0.262, "formation_energy_eV_per_atom": -0.183, "structure_is_from": "the Materials Project"}, {"formula": "Zr2Cu", "space_group": "I4/mmm", "share_of_atoms": 0.139, "formation_energy_eV_per_atom": -0.128, "structure_is_from": "the Materials Project"}], "energy_above_that_mixture_meV_per_atom": 54}, "structure": {"cell": {"a": 3.161, "b": 11.89, "c": 3.513}, "sites": [["Zr", "4i", 0, 0.136, 0], ["Cu", "2c", 0.5, 0, 0.5], ["B", "4j", 0, 0.2844, 0.5]], "relaxed_in": "r²SCAN", "before_relaxation": {"source": "a calculated one from the Open Quantum Materials Database", "space_group": "Cmmm", "cell": {"a": 3.157, "b": 12.167, "c": 3.489}, "sites": [["Zr", "4i", 0, 0.1365, 0], ["Cu", "2c", 0.5, 0, 0.5], ["B", "4j", 0, 0.2826, 0.5]]}}, "notes_on_the_results": {"notes": ["No lower state came from starting with parallel or opposed spins."]}, "run_times": {"relaxation_and_ground_state": ["The learned potential PET-MAD, first guess at the structure, which DFT may not use (5 atoms): 10 s on 4 vCPUs (AMD EPYC).", "r²SCAN single point, 12 runs: from 4 s (5 atoms, 450 k-points, light settings) to 32 s (10 atoms, 225 k-points, spin-polarised, light settings) on 4 vCPUs (Intel Xeon), summing to 2.9 min.", "r²SCAN single point (10 atoms, 288 k-points, spin-polarised, light settings): 29 s on 16 vCPUs (Intel Xeon).", "r²SCAN relaxation (5 atoms, 540 k-points, 9 steps): 16 s on 4 vCPUs (Intel Xeon).", "r²SCAN relaxation (5 atoms, 1,512 k-points, 6 steps): 27 s on 16 vCPUs (Intel Xeon).", "r²SCAN single point with band energies (5 atoms, 720 k-points, bands at 550 k-points): 16 s on 4 vCPUs (Intel Xeon).", "Together these used 29 vCPU-minutes."]}}